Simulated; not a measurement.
{"layers_of": "CN", "formula": "CN", "series": "Only the coverage changes.", "face": "Ru(10-11)", "about": "Part of a network of reactions for the thermal atomic layer deposition of Ru on itself. The slab was cut from the crystal at rev-vdW-DF2's lattice (a = 2.711, c = 4.276 Å), and is 6.5 Å thick, with its lowest 50% of atoms held. In rev-vdW-DF2 its surface energy is 10% above that of the lowest face that was tried, (0001). In rev-vdW-DF2's tests of this slab with Cl, CO and an adatom, a finer k-mesh than the energies' moved an energy of adsorption by up to 0.02 eV (1.0%), a wider cell (where the site was the same) by 0.008 eV (0.4%), and more held layers by 0.09 eV (4.8%), where the percentages are of those energies' mean size.", "method": "Plane-wave PAW DFT in our DFT code. rev-vdW-DF2 made the structures and vibrations, from starts that learned potentials proposed, and r²SCAN+rVV10, optB88-vdW and RPBE are single points on those structures. optB88-vdW is close kin to rev-vdW-DF2, so their agreement shows little. RPBE has no dispersion, so it binds large fragments too weakly, to the slab and to each other. A star marks what is adsorbed. Energies are electronic, with no zero-point energy unless they say so. PET-MAD ran with D3 dispersion. The slab is Ru56, with its lowest 28 atoms held, in a cell of 0.93 nm² by 22.5 Å, with a dipole correction. Its k-mesh is 2×2 shifted for structures and 3×3 for energies, which are extrapolated from a Gaussian smearing of 0.2 eV. Each energy had a search for lower electronic states. rev-vdW-DF2's also tested for a magnet, and the other methods have spin only where it found one. Each layer is the lowest that was found with every copy whole and touching the slab, and with no atom of the slab over about 1.8 Å from its site. It has to repeat with the cell, so an order that doesn't fit is missed. Copies may not come within bonding distance, of about 1.25 single bonds, except by metal, Si or B atoms, or as bare P. Nothing here tests a layer against breaking up, or against a compound of the film.", "known_errors": ["Against 9 binding energies of H, O and small molecules on Ru, Rh and Ir, derived from measurements, the mean absolute error was 0.33 eV (29% of the mean size) in rev-vdW-DF2, 0.49 (43%) in r²SCAN+rVV10, 0.33 (29%) in optB88-vdW and 0.29 (25%) in RPBE. In rev-vdW-DF2, all of them were too strong. RPBE's error is mostly that of NH₃ and two alkanes, which it binds too weakly or not at all. In rev-vdW-DF2, 7 differences between them of over 0.2 eV (0.61 on average) were 25% off, and 100% had the right sign. So rev-vdW-DF2 missed our pass mark (0.2 eV and 25%, with differences under 50% off and 85% right in sign). Trends between faces are barely tested. No measured case had a halogen, a precursor or a large ligand, or was on Mo or a compound.", "Against the 7 densest layers seen in vacuum on Ru and Rh, the mean absolute error was 0.10 of a layer (17% of the mean size) in rev-vdW-DF2, 0.14 (23%) in r²SCAN+rVV10, 0.10 (17%) in optB88-vdW and 0.08 (14%) in RPBE. Ours end where one more molecule binds by under 30 kT, partly at assumed temperatures, and Cl's and Br's were 56% and 31% too dense in rev-vdW-DF2, though slow sticking may limit the measured ones. Against 2 measured falls of binding with coverage on Ru, the mean absolute error was 0.18 eV (41% of the mean size) in rev-vdW-DF2, 0.15 (34%) in r²SCAN+rVV10, 0.18 (40%) in optB88-vdW and 0.07 (16%) in RPBE. So rev-vdW-DF2 met our pass mark (20% in the layers, and 0.2 eV and 50% in the falls). No measured case was of a large ligand, or on Mo or a compound.", "For 42 random fragments and faces, a search twice as long from another seed differed by 0.010 eV a copy on average over 216 counts (4% of their mean change with coverage), and 0.24 at worst, where no atom of the slab had moved by over 0.8 Å. Where one had, it was 0.037 eV a copy on average over 69 counts (11% of their mean change with coverage), and 0.23 at worst.", "In 54 random cases with no spin in the narrower cells, VASP's r²SCAN+rVV10 gave the changes in a copy's mean energy with coverage within 0.011 eV of this program's on average (2.4% of their mean size), and 0.05 eV at worst."], "search": "At each count the learned potential PET-MAD began 64 to 96 relaxations, of ordered and random arrangements and of changes to the lowest. Another learned potential also ranked the lowest, with short anneals. DFT relaxed up to 4 of each count, and a lower one may exist.", "reaction": "CH4(g) + NH3(g) → CN* + 3.5 H2(g)", "how_to_read": "A further copy's energy is the mean for those added since the row before. Structures have z from the clean slab's highest atom. Only the last listed copy vibrates, with everything else still, and it needn't be a typical one.", "clean_face_in_rev-vdW-DF2": {"sides_Å": [[9.76, 0.0], [-4.88, 9.49]], "repeats_of_its_smallest_cell": 7, "work_function_eV": 5.2, "highest_atoms_Å": "Ru 1.23 8.14 -2.28; Ru 1.23 5.43 -2.28; Ru 6.10 6.79 -2.28; Ru 1.23 2.72 -2.28; Ru 6.10 4.07 -2.28; Ru 1.23 0.01 -2.28; Ru 6.10 1.36 -2.28; Ru 3.48 6.78 -1.94; Ru 3.48 4.07 -1.94; Ru -1.40 5.43 -1.94; Ru 3.48 1.36 -1.94; Ru -1.40 2.72 -1.94; Ru -1.40 8.14 -1.94; Ru 8.35 0.00 -1.94; Ru 0.13 6.78 -0.28; Ru 0.13 4.07 -0.28; Ru 5.01 5.43 -0.28; Ru 0.13 1.36 -0.29; Ru 5.01 2.72 -0.28; Ru 5.01 8.14 -0.29; Ru 5.01 0.01 -0.28; Ru 2.35 8.14 0.00; Ru 2.35 5.43 0.00; Ru -2.53 6.78 0.00; Ru 2.35 2.72 0.00; Ru 7.22 4.07 0.00; Ru 2.35 0.01 0.00; Ru 7.22 1.36 0.00"}, "layers": [{"copies": 1, "per_nm²": 1.1, "each_further_copy_eV": {"rev-vdW-DF2": 1.1, "r²SCAN+rVV10": 1.23, "optB88-vdW": 1.13, "RPBE": 1.79, "range": "0.69 eV, 53% of their mean size (0.13 eV without RPBE)", "signs": "agree"}, "in_rev-vdW-DF2": {"copies_by_their_bonds": {"C to 4 Ru; N to 2 Ru": 1}, "bonds_to_the_slab_Å": {"C–Ru": "2.05 to 2.35", "N–Ru": "2.08 to 2.11"}, "mean_bader_charge_e": -0.88, "work_function_eV": 5.39, "largest_move_of_a_slab_atom_Å": 0.12, "the_last_copy's_wavenumbers_cm-1": "278 335 340 361 408 1363", "structure_Å": "C 3.75 7.01 0.93; N 3.82 5.84 1.46"}}, {"copies": 2, "per_nm²": 2.2, "each_further_copy_eV": {"rev-vdW-DF2": 1.11, "r²SCAN+rVV10": 1.24, "optB88-vdW": 1.15, "RPBE": 1.82, "range": "0.71 eV, 53% of their mean size (0.13 eV without RPBE)", "signs": "agree"}, "mean_of_all_copies_eV": {"rev-vdW-DF2": 1.1, "r²SCAN+rVV10": 1.23, "optB88-vdW": 1.14, "RPBE": 1.8}, "in_rev-vdW-DF2": {"copies_by_their_bonds": {"C to 4 Ru; N to 2 Ru": 2}, "bonds_to_the_slab_Å": {"C–Ru": "2.06 to 2.35", "N–Ru": "2.08 to 2.10"}, "to_the_nearest_other_copy_Å": "3.51", "mean_bader_charge_e": -0.86, "work_function_eV": 5.58, "largest_move_of_a_slab_atom_Å": 0.1, "the_last_copy's_wavenumbers_cm-1": "281 333 347 362 412 1361", "structure_Å": "C 3.76 7.01 0.94; N 3.82 5.82 1.44; C 3.76 1.13 0.94; N 3.83 2.32 1.45"}}, {"copies": 3, "per_nm²": 3.2, "each_further_copy_eV": {"rev-vdW-DF2": 1.23, "r²SCAN+rVV10": 1.37, "optB88-vdW": 1.28, "RPBE": 1.95, "range": "0.72 eV, 49% of their mean size (0.14 eV without RPBE)", "signs": "agree"}, "mean_of_all_copies_eV": {"rev-vdW-DF2": 1.15, "r²SCAN+rVV10": 1.28, "optB88-vdW": 1.19, "RPBE": 1.85}, "in_rev-vdW-DF2": {"copies_by_their_bonds": {"C to 4 Ru; N to 2 Ru": 3}, "bonds_to_the_slab_Å": {"C–Ru": "2.05 to 2.36", "N–Ru": "2.07 to 2.11"}, "to_the_nearest_other_copy_Å": "3.53 to 3.91", "mean_bader_charge_e": -0.85, "work_function_eV": 5.77, "largest_move_of_a_slab_atom_Å": 0.12, "the_last_copy's_wavenumbers_cm-1": "278 320 332 366 411 1374", "structure_Å": "C 3.78 1.13 0.95; N 3.85 2.31 1.46; C -0.85 5.42 0.89; N -2.00 5.42 1.47; C 3.78 7.01 0.95; N 3.88 5.84 1.48"}}, {"copies": 4, "per_nm²": 4.3, "each_further_copy_eV": {"rev-vdW-DF2": 1.57, "r²SCAN+rVV10": 1.74, "optB88-vdW": 1.6, "RPBE": 2.33, "range": "0.76 eV, 42% of their mean size (0.17 eV without RPBE)", "signs": "agree"}, "mean_of_all_copies_eV": {"rev-vdW-DF2": 1.25, "r²SCAN+rVV10": 1.39, "optB88-vdW": 1.29, "RPBE": 1.97}, "in_rev-vdW-DF2": {"copies_by_their_bonds": {"C to 4 Ru; N to 2 Ru": 4}, "bonds_to_the_slab_Å": {"C–Ru": "2.01 to 2.48", "N–Ru": "2.04 to 2.12"}, "to_the_nearest_other_copy_Å": "2.93 to 4.18", "mean_bader_charge_e": -0.82, "work_function_eV": 5.93, "largest_move_of_a_slab_atom_Å": 0.17, "the_last_copy's_wavenumbers_cm-1": "234 335 350 407 464 1373", "structure_Å": "C 3.80 4.30 0.94; N 3.84 3.12 1.46; C 3.79 9.71 0.94; N 3.90 8.55 1.47; C -0.80 8.25 0.97; N -1.96 8.25 1.51; C -0.79 5.32 0.96; N -1.94 5.29 1.53"}}, {"copies": 5, "per_nm²": 5.4, "each_further_copy_eV": {"rev-vdW-DF2": 2.11, "r²SCAN+rVV10": 2.31, "optB88-vdW": 2.14, "RPBE": 2.91, "range": "0.80 eV, 34% of their mean size (0.20 eV without RPBE)", "signs": "agree"}, "mean_of_all_copies_eV": {"rev-vdW-DF2": 1.42, "r²SCAN+rVV10": 1.58, "optB88-vdW": 1.46, "RPBE": 2.16}, "in_rev-vdW-DF2": {"copies_by_their_bonds": {"C to 4 Ru; N to 2 Ru": 5}, "bonds_to_the_slab_Å": {"C–Ru": "2.01 to 2.44", "N–Ru": "2.06 to 2.12"}, "to_the_nearest_other_copy_Å": "2.85 to 2.94", "mean_bader_charge_e": -0.77, "work_function_eV": 6.08, "largest_move_of_a_slab_atom_Å": 0.17, "the_last_copy's_wavenumbers_cm-1": "242 380 425 466 497 1357", "structure_Å": "C -0.83 8.27 0.97; N -1.97 8.28 1.55; C 4.08 3.96 0.98; N 2.93 3.94 1.54; C 8.92 2.58 0.97; N 7.78 2.57 1.55; C 4.08 6.89 0.98; N 2.93 6.91 1.54; C -0.73 5.43 1.04; N -1.88 5.43 1.61"}}, {"copies": 7, "per_nm²": 7.6, "each_further_copy_eV": {"rev-vdW-DF2": 2.31, "r²SCAN+rVV10": 2.51, "optB88-vdW": 2.38, "RPBE": 3.15, "range": "0.84 eV, 32% of their mean size (0.20 eV without RPBE)", "signs": "agree"}, "mean_of_all_copies_eV": {"rev-vdW-DF2": 1.68, "r²SCAN+rVV10": 1.84, "optB88-vdW": 1.72, "RPBE": 2.44}, "in_rev-vdW-DF2": {"copies_by_their_bonds": {"C to 4 Ru; N to 2 Ru": 7}, "bonds_to_the_slab_Å": {"C–Ru": "2.02 to 2.39", "N–Ru": "2.08"}, "to_the_nearest_other_copy_Å": "2.71", "mean_bader_charge_e": -0.71, "work_function_eV": 6.32, "largest_move_of_a_slab_atom_Å": 0.13, "the_last_copy's_wavenumbers_cm-1": "237 388 457 473 539 1359", "structure_Å": "C 4.11 6.78 1.01; N 2.96 6.78 1.58; C 4.11 4.07 1.01; N 2.96 4.07 1.58; C -0.76 2.72 1.01; N -1.91 2.72 1.58; C -0.76 5.43 1.01; N -1.91 5.43 1.58; C 4.11 9.50 1.01; N 2.96 9.49 1.58; C -0.76 8.14 1.01; N -1.91 8.14 1.58; C 4.11 1.36 1.01; N 2.96 1.36 1.58"}}, {"copies": 9, "per_nm²": 9.7, "each_further_copy_eV": {"rev-vdW-DF2": 3.4, "r²SCAN+rVV10": 3.71, "optB88-vdW": 3.2, "RPBE": 3.87, "range": "0.67 eV, 19% of their mean size (0.51 eV without RPBE)", "signs": "agree"}, "mean_of_all_copies_eV": {"rev-vdW-DF2": 2.06, "r²SCAN+rVV10": 2.26, "optB88-vdW": 2.05, "RPBE": 2.76}, "in_rev-vdW-DF2": {"copies_by_their_bonds": {"C to 4 Ru; N to 2 Ru": 5, "C to 2 Ru; N to 1 Ru": 2, "C to 3 Ru": 2}, "bonds_to_the_slab_Å": {"C–Ru": "1.98 to 2.42", "N–Ru": "2.07 to 2.43"}, "to_the_nearest_other_copy_Å": "2.70 to 2.84", "mean_bader_charge_e": -0.56, "work_function_eV": 7.47, "largest_move_of_a_slab_atom_Å": 0.22, "the_last_copy_is_bonded": "C to 3 Ru", "the_last_copy's_wavenumbers_cm-1": "143 157 223 237 343 1922", "structure_Å": "C -0.78 5.48 0.96; N -1.85 5.49 1.64; C 3.65 1.36 0.89; N 4.81 1.36 1.41; C -2.70 8.07 1.68; N -2.74 9.00 2.43; C 4.16 9.49 1.01; N 3.03 9.50 1.61; C 4.10 6.73 0.96; N 3.03 6.72 1.64; C 2.17 4.14 1.68; N 2.14 3.20 2.42; C -0.72 2.72 1.01; N -1.84 2.71 1.62; C 5.39 4.19 1.43; N 5.15 4.16 2.60; C 0.51 8.01 1.43; N 0.28 8.05 2.60"}}, {"copies": 10, "per_nm²": 10.8, "each_further_copy_eV": {"rev-vdW-DF2": 4.19, "r²SCAN+rVV10": 4.48, "optB88-vdW": 4.15, "RPBE": 4.9, "range": "0.75 eV, 17% of their mean size (0.33 eV without RPBE)", "signs": "agree"}, "mean_of_all_copies_eV": {"rev-vdW-DF2": 2.27, "r²SCAN+rVV10": 2.48, "optB88-vdW": 2.26, "RPBE": 2.97}, "in_rev-vdW-DF2": {"copies_by_their_bonds": {"C to 4 Ru; N to 2 Ru": 5, "C to 3 Ru; N to 1 Ru": 2, "C to 2 Ru": 2, "C to 1 Ru": 1}, "bonds_to_the_slab_Å": {"C–Ru": "1.99 to 2.36", "N–Ru": "2.11 to 2.46"}, "to_the_nearest_other_copy_Å": "2.57 to 2.88", "mean_bader_charge_e": -0.53, "work_function_eV": 7.81, "largest_move_of_a_slab_atom_Å": 0.25, "the_last_copy_is_bonded": "C to 2 Ru", "the_last_copy's_wavenumbers_cm-1": "131 159 330 361 451 1970", "structure_Å": "C -1.25 8.19 0.95; N -0.08 8.21 1.41; C 4.04 4.07 0.92; N 2.99 4.07 1.65; C 5.47 1.57 1.36; N 6.14 1.20 2.29; C 3.63 9.43 0.95; N 4.81 9.42 1.41; C -1.23 2.71 1.01; N -0.06 2.70 1.50; C 5.48 6.56 1.37; N 6.13 6.94 2.30; C -1.23 5.43 1.01; N -0.06 5.44 1.50; C 2.53 6.70 1.71; N 2.62 7.52 2.57; C 6.67 4.07 2.16; N 6.37 4.07 3.30; C -2.34 10.93 1.71; N -2.26 10.11 2.57"}}, {"copies": 11, "per_nm²": 11.9, "each_further_copy_eV": {"rev-vdW-DF2": 4.95, "r²SCAN+rVV10": 5.42, "optB88-vdW": 4.83, "RPBE": 5.59, "range": "0.76 eV, 15% of their mean size (0.59 eV without RPBE)", "signs": "agree"}, "mean_of_all_copies_eV": {"rev-vdW-DF2": 2.52, "r²SCAN+rVV10": 2.75, "optB88-vdW": 2.49, "RPBE": 3.21}, "in_rev-vdW-DF2": {"copies_by_their_bonds": {"C to 4 Ru; N to 2 Ru": 5, "C to 2 Ru": 4, "C to 1 Ru": 1, "C to 3 Ru": 1}, "bonds_to_the_slab_Å": {"C–Ru": "1.96 to 2.49", "N–Ru": "2.07 to 2.21"}, "to_the_nearest_other_copy_Å": "2.39 to 2.84", "mean_bader_charge_e": -0.48, "work_function_eV": 8.25, "largest_move_of_a_slab_atom_Å": 0.38, "the_last_copy_is_bonded": "C to 2 Ru", "the_last_copy's_wavenumbers_cm-1": "123 172 270 361 434 2051", "structure_Å": "C 3.49 1.35 1.02; N 4.64 1.33 1.51; C 3.58 4.09 0.99; N 4.73 4.11 1.50; C -2.45 5.47 1.79; N -2.38 6.35 2.60; C 1.82 2.74 2.14; N 1.65 2.70 3.30; C -4.23 9.57 1.39; N -4.22 9.43 2.57; C -1.36 8.15 0.94; N -0.18 8.17 1.39; C 3.61 6.84 0.90; N 4.77 6.84 1.39; C 0.80 5.88 1.49; N 1.43 5.65 2.47; C -0.82 2.53 0.93; N -0.67 3.64 1.53; C 2.49 9.51 1.76; N 2.50 8.61 2.53; C 6.85 2.39 2.08; N 6.76 2.83 3.17"}}, {"copies": 14, "per_nm²": 15.1, "each_further_copy_eV": {"rev-vdW-DF2": 5.4, "r²SCAN+rVV10": 5.9, "optB88-vdW": 5.34, "RPBE": 6.16, "range": "0.82 eV, 14% of their mean size (0.56 eV without RPBE)", "signs": "agree"}, "mean_of_all_copies_eV": {"rev-vdW-DF2": 3.13, "r²SCAN+rVV10": 3.42, "optB88-vdW": 3.1, "RPBE": 3.84}, "in_rev-vdW-DF2": {"copies_by_their_bonds": {"C to 4 Ru; N to 2 Ru": 7, "C to 1 Ru": 7}, "bonds_to_the_slab_Å": {"C–Ru": "2.00 to 2.35", "N–Ru": "2.09"}, "to_the_nearest_other_copy_Å": "2.32", "mean_bader_charge_e": -0.41, "work_function_eV": 9.09, "largest_move_of_a_slab_atom_Å": 0.45, "the_last_copy_is_bonded": "C to 1 Ru", "the_last_copy's_wavenumbers_cm-1": "173 187 334 393 413 2022", "structure_Å": "C -0.76 5.43 0.90; N -1.71 5.43 1.74; C 4.12 6.78 0.90; N 3.17 6.79 1.74; C -0.76 8.14 0.90; N -1.71 8.14 1.74; C 8.99 0.01 0.90; N 8.05 0.01 1.74; C 4.12 1.36 0.90; N 3.17 1.36 1.74; C -0.76 2.72 0.90; N -1.71 2.72 1.74; C 4.12 4.07 0.90; N 3.17 4.08 1.74; C 6.08 4.08 2.14; N 5.65 4.08 3.24; C 1.20 5.43 2.14; N 0.77 5.43 3.24; C 6.08 6.79 2.14; N 5.65 6.79 3.24; C 1.20 8.14 2.14; N 0.77 8.14 3.24; C -3.68 9.50 2.14; N -4.11 9.50 3.24; C 6.08 1.37 2.14; N 5.65 1.37 3.24; C 1.20 2.72 2.14; N 0.77 2.72 3.24"}}], "denser_layers": "The search stopped once further copies bound over 3.5 eV more weakly than a lone one on PET-MAD. Beyond 10 in the cell further copies bind over 3.5 eV more weakly than a lone one in rev-vdW-DF2, so those rows are forced packings. A real layer may saturate well before that.", "whether_the_methods_agree_on_further_copies": {"margin_eV": 0.05, "on_each_member's_sign": {"agree": 10, "disagree": 0}, "on_each_pair's_order": {"agree": 44, "disagree": 0, "too_close_to_tell": 1}}, "run_times": ["a search for a fragment's layers with the learned potential PET-MAD (84 atoms): 2,521 s on 16 vCPUs (Intel Xeon).", "anneals by molecular dynamics, and relaxations with a learned potential, and not DFT, 10 runs (58 to 84 atoms): 82 to 138 s each on one shared H100.", "relaxations with a learned potential, and not DFT, 10 runs (58 to 84 atoms): 1 to 3 s each on one shared H100.", "rev-vdW-DF2 relaxation of a slab in our DFT code, 39 runs (56 to 84 atoms): 27 to 279 s each on 16 vCPUs (AMD EPYC, Intel Xeon).", "rev-vdW-DF2 single point on a slab in our DFT code, with a search for lower electronic states, 12 runs (56 to 84 atoms): 19 to 638 s each on 16 vCPUs (AMD EPYC, Intel Xeon).", "r²SCAN+rVV10 single point on a slab in our DFT code, with a search for lower electronic states, 11 runs (56 to 84 atoms): 133 to 432 s each on 16 vCPUs (AMD EPYC, Intel Xeon).", "optB88-vdW single point on a slab in our DFT code, with a search for lower electronic states, 11 runs (56 to 84 atoms): 38 to 134 s each on 16 vCPUs (AMD EPYC, Intel Xeon).", "RPBE single point on a slab in our DFT code, with a search for lower electronic states, 11 runs (56 to 84 atoms): 28 to 105 s each on 16 vCPUs (AMD EPYC, Intel Xeon).", "rev-vdW-DF2 force constants of an adsorbate by finite differences in our DFT code, 10 runs (58 to 84 atoms): 126 to 283 s each on 16 vCPUs (AMD EPYC, Intel Xeon)."]}